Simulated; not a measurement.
{"series": "Core levels after adsorption of HfI4 on α-Al₂O₃(0001)", "what_changes": "how the surface is ended", "about": "These values are gathered from the members' own records, and the series may have further members that aren't given here. A pair of members is compared in the methods that have both. The methods disagree on it if two put it in opposite orders, each by more than any stated margin, and it's otherwise too close to tell if one is within that margin. Signs are counted likewise. A percentage is null where the mean size is within the margin. Agreement between methods doesn't show that they're right.", "quantities": [{"quantity": "Hf 4f7/2 binding energy from the clean face's vacuum level, in eV", "methods_and_checks": ["Plane-wave PAW DFT in VASP 6.6.1, as the difference of total energies with and without a core hole, corrected on a surface for the hole's periodic images. Each functional takes the same structure, which r²SCAN+rVV10 in our DFT code relaxed, mostly from a learned potential's proposal. Each element's binding energies are tied to one measured line, so the functionals' agreement on their size shows little, and it's their changes between members that test them. The runs have a frozen core, and on our test molecules r²SCAN's 2p shifts of Al, Si, P and S were on average 6 to 7% larger than all-electron PySCF's, by up to 0.6 eV, and some metals' were off by as large a share or more. A small shift whose initial- and final-state parts nearly cancel can be off by a larger one. A member with unlike atoms of an element gives the sort that its note names. Unless the quantity names an element, that atom can be of another element from one member to the next, as the one that binds comes first. Outside metals each face has its own zero, its vacuum level, so a change of binding energy between faces includes that of their potentials, and spectra wouldn't show it as it stands. Members can differ in their site and coverage, and their own records have the known errors."], "members": [{"member": "bare α-Al₂O₃(0001)", "note": "4f7/2 of Hf in HfI4, bonded to 4 I, and to 3 O of the surface; its sort is unchecked against measurements", "r²SCAN": 22.47, "HSE06": 22.51, "PBEsol": 22.06}, {"member": "hydroxylated α-Al₂O₃(0001), with 15.3 bridging OH per nm²", "note": "4f7/2 of Hf in HfI4, bonded to 4 I, and to 3 O of the surface; its sort is unchecked against measurements", "r²SCAN": 21.23, "HSE06": 21.25, "PBEsol": 20.87}], "agreement": {"margin": 0.1, "all methods": {"on_each_member's_sign": {"agree": 2, "disagree": 0}, "on_each_pair's_order": {"agree": 1, "disagree": 0}}, "HSE06 against r²SCAN": {"on_each_member's_sign": {"agree": 2, "disagree": 0}, "on_each_pair's_order": {"agree": 1, "disagree": 0}, "mean_difference": 0.03, "mean_absolute_difference_as_percent_of_the_mean_size": 0.1, "mean_absolute_difference_in_changes_between_members_as_percent_of_their_mean_size": 1.6}, "PBEsol against r²SCAN": {"on_each_member's_sign": {"agree": 2, "disagree": 0}, "on_each_pair's_order": {"agree": 1, "disagree": 0}, "mean_difference": -0.385, "mean_absolute_difference_as_percent_of_the_mean_size": 1.8, "mean_absolute_difference_in_changes_between_members_as_percent_of_their_mean_size": 4.0}}}, {"quantity": "shift from free HfI4's Hf bonded to 4 I, in eV", "methods_and_checks": ["Plane-wave PAW DFT in VASP 6.6.1, as the difference of total energies with and without a core hole, corrected on a surface for the hole's periodic images. Each functional takes the same structure, which r²SCAN+rVV10 in our DFT code relaxed, mostly from a learned potential's proposal. Each element's binding energies are tied to one measured line, so the functionals' agreement on their size shows little, and it's their changes between members that test them. The runs have a frozen core, and on our test molecules r²SCAN's 2p shifts of Al, Si, P and S were on average 6 to 7% larger than all-electron PySCF's, by up to 0.6 eV, and some metals' were off by as large a share or more. A small shift whose initial- and final-state parts nearly cancel can be off by a larger one. A member with unlike atoms of an element gives the sort that its note names. Unless the quantity names an element, that atom can be of another element from one member to the next, as the one that binds comes first. Outside metals each face has its own zero, its vacuum level, so a change of binding energy between faces includes that of their potentials, and spectra wouldn't show it as it stands. Members can differ in their site and coverage, and their own records have the known errors."], "members": [{"member": "bare α-Al₂O₃(0001)", "note": "4f7/2 of Hf in HfI4, bonded to 4 I, and to 3 O of the surface; counted from free HfI4's Hf bonded to 4 I; its sort is unchecked against measurements", "r²SCAN": -0.82, "HSE06": -0.83, "PBEsol": -0.89}, {"member": "hydroxylated α-Al₂O₃(0001), with 15.3 bridging OH per nm²", "note": "4f7/2 of Hf in HfI4, bonded to 4 I, and to 3 O of the surface; counted from free HfI4's Hf bonded to 4 I; its sort is unchecked against measurements", "r²SCAN": -2.06, "HSE06": -2.08, "PBEsol": -2.09}], "agreement": {"margin": 0.1, "all methods": {"on_each_member's_sign": {"agree": 2, "disagree": 0}, "on_each_pair's_order": {"agree": 1, "disagree": 0}}, "HSE06 against r²SCAN": {"on_each_member's_sign": {"agree": 2, "disagree": 0}, "on_each_pair's_order": {"agree": 1, "disagree": 0}, "mean_difference": -0.015, "mean_absolute_difference_as_percent_of_the_mean_size": 1.0, "mean_absolute_difference_in_changes_between_members_as_percent_of_their_mean_size": 0.8}, "PBEsol against r²SCAN": {"on_each_member's_sign": {"agree": 2, "disagree": 0}, "on_each_pair's_order": {"agree": 1, "disagree": 0}, "mean_difference": -0.05, "mean_absolute_difference_as_percent_of_the_mean_size": 3.5, "mean_absolute_difference_in_changes_between_members_as_percent_of_their_mean_size": 3.2}}}, {"quantity": "I 3d5/2 binding energy from the clean face's vacuum level, in eV", "methods_and_checks": ["Plane-wave PAW DFT in VASP 6.6.1, as the difference of total energies with and without a core hole, corrected on a surface for the hole's periodic images. Each functional takes the same structure, which r²SCAN+rVV10 in our DFT code relaxed, mostly from a learned potential's proposal. Each element's binding energies are tied to one measured line, so the functionals' agreement on their size shows little, and it's their changes between members that test them. The runs have a frozen core, and on our test molecules r²SCAN's 2p shifts of Al, Si, P and S were on average 6 to 7% larger than all-electron PySCF's, by up to 0.6 eV, and some metals' were off by as large a share or more. A small shift whose initial- and final-state parts nearly cancel can be off by a larger one. A member with unlike atoms of an element gives the sort that its note names. Unless the quantity names an element, that atom can be of another element from one member to the next, as the one that binds comes first. Outside metals each face has its own zero, its vacuum level, so a change of binding energy between faces includes that of their potentials, and spectra wouldn't show it as it stands. Members can differ in their site and coverage, and their own records have the known errors."], "members": [{"member": "bare α-Al₂O₃(0001)", "note": "3d5/2 of I in HfI4, bonded to Hf, and to Al of the surface; its sort is unchecked against measurements", "r²SCAN": 624.92, "HSE06": 624.95, "PBEsol": 624.95}, {"member": "hydroxylated α-Al₂O₃(0001), with 15.3 bridging OH per nm²", "note": "3d5/2 of I in HfI4, bonded to Hf; its sort is unchecked against measurements", "r²SCAN": 622.84, "HSE06": 622.84, "PBEsol": 622.97}], "agreement": {"margin": 0.1, "all methods": {"on_each_member's_sign": {"agree": 2, "disagree": 0}, "on_each_pair's_order": {"agree": 1, "disagree": 0}}, "HSE06 against r²SCAN": {"on_each_member's_sign": {"agree": 2, "disagree": 0}, "on_each_pair's_order": {"agree": 1, "disagree": 0}, "mean_difference": 0.015, "mean_absolute_difference_as_percent_of_the_mean_size": 0.0, "mean_absolute_difference_in_changes_between_members_as_percent_of_their_mean_size": 1.4}, "PBEsol against r²SCAN": {"on_each_member's_sign": {"agree": 2, "disagree": 0}, "on_each_pair's_order": {"agree": 1, "disagree": 0}, "mean_difference": 0.08, "mean_absolute_difference_as_percent_of_the_mean_size": 0.0, "mean_absolute_difference_in_changes_between_members_as_percent_of_their_mean_size": 4.8}}}, {"quantity": "shift from free HfI4's I bonded to Hf, in eV", "methods_and_checks": ["Plane-wave PAW DFT in VASP 6.6.1, as the difference of total energies with and without a core hole, corrected on a surface for the hole's periodic images. Each functional takes the same structure, which r²SCAN+rVV10 in our DFT code relaxed, mostly from a learned potential's proposal. Each element's binding energies are tied to one measured line, so the functionals' agreement on their size shows little, and it's their changes between members that test them. The runs have a frozen core, and on our test molecules r²SCAN's 2p shifts of Al, Si, P and S were on average 6 to 7% larger than all-electron PySCF's, by up to 0.6 eV, and some metals' were off by as large a share or more. A small shift whose initial- and final-state parts nearly cancel can be off by a larger one. A member with unlike atoms of an element gives the sort that its note names. Unless the quantity names an element, that atom can be of another element from one member to the next, as the one that binds comes first. Outside metals each face has its own zero, its vacuum level, so a change of binding energy between faces includes that of their potentials, and spectra wouldn't show it as it stands. Members can differ in their site and coverage, and their own records have the known errors."], "members": [{"member": "bare α-Al₂O₃(0001)", "note": "3d5/2 of I in HfI4, bonded to Hf, and to Al of the surface; counted from free HfI4's I bonded to Hf; its sort is unchecked against measurements", "r²SCAN": -1.38, "HSE06": -1.4, "PBEsol": -1.37}, {"member": "hydroxylated α-Al₂O₃(0001), with 15.3 bridging OH per nm²", "note": "3d5/2 of I in HfI4, bonded to Hf; counted from free HfI4's I bonded to Hf; its sort is unchecked against measurements", "r²SCAN": -3.45, "HSE06": -3.5, "PBEsol": -3.35}], "agreement": {"margin": 0.1, "all methods": {"on_each_member's_sign": {"agree": 2, "disagree": 0}, "on_each_pair's_order": {"agree": 1, "disagree": 0}}, "HSE06 against r²SCAN": {"on_each_member's_sign": {"agree": 2, "disagree": 0}, "on_each_pair's_order": {"agree": 1, "disagree": 0}, "mean_difference": -0.035, "mean_absolute_difference_as_percent_of_the_mean_size": 1.4, "mean_absolute_difference_in_changes_between_members_as_percent_of_their_mean_size": 1.4}, "PBEsol against r²SCAN": {"on_each_member's_sign": {"agree": 2, "disagree": 0}, "on_each_pair's_order": {"agree": 1, "disagree": 0}, "mean_difference": 0.055, "mean_absolute_difference_as_percent_of_the_mean_size": 2.3, "mean_absolute_difference_in_changes_between_members_as_percent_of_their_mean_size": 4.3}}}, {"quantity": "shift from the substrate's own line, of a surface atom that the species has changed, in eV", "methods_and_checks": ["Plane-wave PAW DFT in VASP 6.6.1, as the difference of total energies with and without a core hole, corrected on a surface for the hole's periodic images. Each functional takes the same structure, which r²SCAN+rVV10 in our DFT code relaxed, mostly from a learned potential's proposal. Each element's binding energies are tied to one measured line, so the functionals' agreement on their size shows little, and it's their changes between members that test them. The runs have a frozen core, and on our test molecules r²SCAN's 2p shifts of Al, Si, P and S were on average 6 to 7% larger than all-electron PySCF's, by up to 0.6 eV, and some metals' were off by as large a share or more. A small shift whose initial- and final-state parts nearly cancel can be off by a larger one. A member with unlike atoms of an element gives the sort that its note names. Unless the quantity names an element, that atom can be of another element from one member to the next, as the one that binds comes first. Outside metals each face has its own zero, its vacuum level, so a change of binding energy between faces includes that of their potentials, and spectra wouldn't show it as it stands. Members can differ in their site and coverage, and their own records have the known errors."], "members": [{"member": "bare α-Al₂O₃(0001)", "note": "1s of surface O bonded to 3 Al, and to Hf of the species; its sort is unchecked against measurements", "r²SCAN": 1.0, "HSE06": 1.05, "PBEsol": 0.95}, {"member": "hydroxylated α-Al₂O₃(0001), with 15.3 bridging OH per nm²", "note": "1s of surface O bonded to H and 2 Al, and to Hf of the species; its sort is unchecked against measurements", "r²SCAN": 1.91, "HSE06": 1.94, "PBEsol": 1.77}], "agreement": {"margin": 0.1, "all methods": {"on_each_member's_sign": {"agree": 2, "disagree": 0}, "on_each_pair's_order": {"agree": 1, "disagree": 0}}, "HSE06 against r²SCAN": {"on_each_member's_sign": {"agree": 2, "disagree": 0}, "on_each_pair's_order": {"agree": 1, "disagree": 0}, "mean_difference": 0.04, "mean_absolute_difference_as_percent_of_the_mean_size": 2.7, "mean_absolute_difference_in_changes_between_members_as_percent_of_their_mean_size": 2.2}, "PBEsol against r²SCAN": {"on_each_member's_sign": {"agree": 2, "disagree": 0}, "on_each_pair's_order": {"agree": 1, "disagree": 0}, "mean_difference": -0.095, "mean_absolute_difference_as_percent_of_the_mean_size": 6.5, "mean_absolute_difference_in_changes_between_members_as_percent_of_their_mean_size": 9.9}}}]}